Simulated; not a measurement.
{"formula": "ZrSiO4", "space_group": "I4_1/amd", "property": "relaxed structure and ground state", "method": {"name": "RPBE", "program": "dft", "in_general": "The crystal is relaxed with density functional theory in a plane-wave PAW code, using RPBE, a GGA functional, with spin. DFT starts from a learned potential's guess (PET-MAD or PET-OMat) where that lies near the starting structure, and from the starting structure too where the guess goes far. A few collinear magnetic orders are tried wherever a moment survives, and the relaxation keeps the starting symmetry unless such an order lowers it. All this is at 0 K, for perfectly ordered crystals, without zero-point energy, spin–orbit coupling, a Hubbard U or long-range dispersion forces."}, "values": {"volume_Å3_per_atom": 11.43, "density_g_per_cm3": 4.44, "formation_energy_eV_per_atom": -2.925, "band_gap_eV": 4.51, "least_direct_gap_eV": 4.68, "magnetic_order": "none"}, "structure": {"origin_choice": 2, "cell": {"a": 6.732, "c": 6.053}, "sites": [["Zr", "4a", 0, 0.75, 0.125], ["Si", "4b", 0, 0.25, 0.375], ["O", "16h", 0, 0.0668, 0.1946]], "relaxed_in": "RPBE", "starting_structure": "a measured one from the Crystallography Open Database", "before_relaxation": {"space_group": "I4_1/amd", "origin_choice": 2, "cell": {"a": 6.614, "c": 5.985}, "sites": [["Zr", "4a", 0, 0.75, 0.125], ["Si", "4b", 0, 0.25, 0.375], ["O", "16h", 0, 0.0658, 0.1954]]}}, "measured": ["Measured at an unlisted temperature: a = 6.604 Å and c = 5.978 Å (Kolesov et al., European Journal of Mineralogy, 2001; COD 9005518). The relaxed volume is 5.2% larger. In the measured cell, the relaxed fractional coordinates put every atom within 0.01 Å of its measured place.", "The calculation began from the structure of COD 9002555 (Finch et al., American Mineralogist 86, 681, 2001)."], "notes_on_the_results": {"notes": ["Relaxed ZrSiO₄: space group I4_1/amd, 12 atoms in the primitive cell, 11.43 Å³ per atom, 4.44 g/cm³", "Neighbours: Zr has 8 O (4 at 2.17 and 4 at 2.29 Å). Si has 4 O at 1.65 Å [SiO₄ tetrahedron, angles 97 to 116°]. O has 1 Si at 1.65 Å and 2 Zr at 2.17 and 2.29 Å. The shortest Zr–Si distance is 3.03 Å, Zr–Zr 3.69 Å and Si–Si 3.69 Å.", "Formation energy: −2.925 eV per atom, from hcp Zr (space group P6_3/mmc), Si (space group Fd-3m) and O₂ molecules.", "Magnetism: no moments survive from a start with parallel spins.", "Band gap (RPBE): 4.51 eV, indirect, from a point near k = (0, 0, 0.15) to a point near k = (0.44, 0.39, 0.47). The least direct gap is 4.68 eV, at Γ. Here k is in the reciprocal axes of the conventional cell."]}, "run_times": {"this_calculation": ["RPBE single point, 2 runs (12 atoms): 4 s (4×4×4 k-mesh, spin-polarised) and 10 s (256 k-points) on 4 vCPUs (Intel Xeon).", "RPBE relaxation (12 atoms, 4×4×4 k-mesh, 8 steps): 11 s on 4 vCPUs (Intel Xeon).", "RPBE single point with band energies, 3 runs (12 atoms, 4×4×4 k-mesh): from 2 s (bands at 17 k-points) to 4 s (bands at 51 k-points) on 4 vCPUs (Intel Xeon), summing to 8 s.", "Together these used 2.2 vCPU-minutes."]}}